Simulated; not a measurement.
{"property": "adsorption energy", "adsorbate": "CH4", "adsorbate_name": "methane", "adsorbate_formula": "CH4", "surface": "bare α-Al₂O₃(0001)", "series": ["Adsorption of the hydrides of C, N, O and F on bare α-Al₂O₃(0001), changing the element", "Adsorption of the fluoromethanes on bare α-Al₂O₃(0001), changing the number of F", "Adsorption of CHx on bare α-Al₂O₃(0001), changing the number of H", "Adsorption of compounds of C on bare α-Al₂O₃(0001), changing the ligands", "Adsorption of the compounds MH4 on bare α-Al₂O₃(0001), changing the central atom M", "Adsorption of CH4 on bare oxides, changing the oxide", "Adsorption of CH4 on bare Al₂O₃, changing its form and face", "Adsorption of CH4 on α-Al₂O₃(0001), changing how the surface is ended"], "definition": "The energy of the slab with one adsorbate, less those of the relaxed clean slab and the free adsorbate, so that a negative one means binding. It has no zero-point, thermal or spin–orbit term.", "method": "Plane-wave PAW DFT, with a dipole correction and Gaussian smearing of 0.01 eV, extrapolated to none. r²SCAN+rVV10 relaxed the slabs at a cutoff of 570 eV with the Γ point. rev-vdW-DF2, RPBE-D3, HSE06-D3 and ωB97M-V are self-consistent single points on those structures, at 510 eV (570 for ωB97M-V). D3 is the dftd3 library's, with zero damping for RPBE and Becke–Johnson damping for HSE06. The free adsorbate is in a box, at Γ. The DFT code's cutoffs are the middle of a smooth edge, and its single points have its search for lower electronic states. The slab's runs have no spin, and that with the adsorbate was tested for a magnetic state.", "slab": "The slab was cut from the bulk crystal, with 4 Al–O₃–Al layers, of which the lowest is held. Its back is bare and relaxed. Its cell has 56 Al and 84 O, and one adsorbate on one side, which is 0.73 per nm².", "search": "The learned potential PET-MAD with D3 proposed poses from 80 starts and 48 further moves. DFT took a few steps in 8 trials, and went on to relax 3. The search was for the whole molecule, and didn't look for its reactions, whose products may lie much lower. Starts were put in contact, so a barrier may lie between the gas and a structure here.", "known_errors": "Against 25 measured energies of small molecules on bare MgO, TiO₂ and ZnO, r²SCAN+rVV10 passed our check. It missed them by 0.12 eV on average (20% of their mean), always binding too strongly, and changes between like cases by 0.08 eV (23%). The other methods' errors in the energies were 9% in rev-vdW-DF2, 17% in RPBE-D3, 24% in HSE06-D3 and 19% in ωB97M-V. In 76 adsorptions of molecules on silicon and, less often, its oxide and nitride, mostly weak ones, the mean differences from our values corrected to CCSD(T) were 8% (0.05 eV) for r²SCAN+rVV10, 10% for rev-vdW-DF2, 12% for ωB97M-V, 15% for RPBE-D3 and 17% for HSE06-D3. In 70 random cases, two searches that were at least as thorough as this one differed by over 0.05 eV in five (by up to 1.2 eV, or about 50%), and in a sixth only one of them found a minimum with the molecule whole. So a lower structure is missed in a few per cent or more. In 25 cases, 1.3 to 2 times the area moved the energy by 0.02 eV on average (1%), and 0.19 at most. In 27 cases on nine crystalline faces, a slab half as thick again moved it by 0.01 eV on average (1%) and 0.08 at most, but on rutile TiO₂(110) the thickness moved it by up to 0.3 eV (12%).", "adsorption_energy_eV": {"r²SCAN+rVV10": -0.38, "rev-vdW-DF2": -0.29, "RPBE-D3": -0.26, "HSE06-D3": -0.4, "ωB97M-V": -0.37}, "agreement": "The 5 functionals agree on the sign. They span 0.14 eV, or 37% of r²SCAN+rVV10's value.", "in_r²SCAN+rVV10": {"geometry": {"about": "A bond here is a distance within 0.4 Å of the sum of two covalent radii, or 0.3 Å with H, and a partial one within about 0.7 Å.", "binding": "Its C is near enough to the surface's Al for a long or partial bond.", "bonds_to_the_surface": {"adsorbate C (which had bonds to 4 H) to surface Al (which had bonds to 3 O)": {"ang": [2.38], "bond_index_ICOBI": [0.13]}}, "height_of_its_lowest_C_over_the_outermost_Al_and_O_ang": 2.68, "its_most_changed_bonds_free_and_adsorbed_ang": {"C–H": [[1.087, 1.095], [1.088, 1.095], [1.088, 1.095], [1.087, 1.088]]}, "largest_move_in_the_slab_but_for_H_ang": {"Al": 0.19}, "shortest_distance_to_its_periodic_images_ang": 10.85}, "parts_of_the_energy_eV": {"straining_the_slab": 0.1, "straining_the_adsorbate": 0.03, "joining_the_two_in_those_shapes": -0.51}, "rVV10's_term_within_the_whole_eV": -0.12, "bader_charges_e": {"net_on_the_adsorbate's_atoms": 0.01, "at_its_closest_bonds_before_and_after": {"adsorbate C (which had bonds to 4 H)": [0.02, -0.19], "surface Al (which had bonds to 3 O)": [2.55, 2.56]}}, "dipole_of_the_free_adsorbate_debye": 0.0, "shift_of_the_vacuum_level_on_adsorption_eV": -0.4, "vibrations": {"about": "Harmonic and unscaled. The slab is fixed. Modes against the surface are rough, and those under 100 cm⁻¹ aren't listed.", "free_per_cm": [3151, 3149, 3149, 3031, 1561, 1561, 1326, 1325, 1325], "adsorbed_per_cm": [3137, 3096, 3094, 2968, 1569, 1568, 1329, 1328, 1325, 202, 163, 153, 111], "change_of_zero_point_energy_on_adsorption_eV": 0.04}, "structure": {"about": "In Å, from the slab's nearest atom, with z along the outward normal.", "cell_ang": [[12.576, 0.0, 0.0], [-6.288, 10.891, 0.0], [0.0, 0.0, 24.0]], "adsorbate": ["C 0.00 0.00 2.38", "H 0.31 -1.00 2.06", "H -1.02 0.24 2.06", "H 0.72 0.77 2.07", "H 0.00 0.00 3.47"], "nearest_atoms_of_the_slab": ["Al 0.00 0.00 0.00", "O 1.56 -0.58 -0.35", "O -1.28 -1.06 -0.35", "O -0.27 1.64 -0.35", "O -2.91 0.96 -0.32", "O 2.29 2.04 -0.32", "O 0.62 -3.00 -0.32", "Al -1.79 2.06 -1.20", "Al -0.89 -2.58 -1.20", "Al 2.68 0.52 -1.20"]}}, "orbital_levels_from_the_vacuum_eV": {"about": "A thin slab's edges differ from a thick crystal's, and may be those of either face. An empty level within 1.2 eV of the vacuum is left out.", "r²SCAN+rVV10": {"clean_slab_over_the_whole_zone": {"highest_filled": -6.63, "lowest_empty": -1.29}, "free_adsorbate": {"highest_filled": -9.78}, "with_the_adsorbate_on_the_mesh": {"highest_filled": -6.24, "shares_of_those_on_the_adsorbate": [0.0]}}, "HSE06": {"clean_slab_over_the_whole_zone": {"highest_filled": -7.37}, "free_adsorbate": {"highest_filled": -10.58}, "with_the_adsorbate_on_the_mesh": {"highest_filled": -6.98, "shares_of_those_on_the_adsorbate": [0.0]}}}, "runs_below": "They are those on the slab with its adsorbate, and any that ran out of memory. The references' had like inputs, and are left out with their warnings. The first steps were stopped after six on purpose, which the DFT code can call a failure.", "run_times": ["search for poses with the learned potential PET-MAD-S 1.6.0 and D3 (145 atoms): 1,421 s on 16 vCPUs (AMD EPYC).", "r²SCAN+rVV10 first steps from several poses in the DFT code, 2 runs (145 atoms): 297 to 460 s each on 8 vCPUs (AMD EPYC).", "r²SCAN+rVV10 relaxation, 3 runs (145 atoms): 78 to 189 s each on 8 vCPUs (Intel Xeon).", "r²SCAN+rVV10 forces at displaced structures, for vibrations, in the DFT code (145 atoms): 967 s on 8 vCPUs (AMD EPYC).", "r²SCAN+rVV10 single point, 2 runs (145 atoms): 115 to 213 s each on 8 vCPUs (AMD EPYC).", "rev-vdW-DF2 and RPBE single points (145 atoms): 51 s on 8 vCPUs (AMD EPYC).", "HSE06 single point (145 atoms): 12 s on one H200.", "ωB97M-V single point (145 atoms): 26 s on one H200."]}